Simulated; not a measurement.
{"formula": "Rh4Zn2GaGe", "space_group": "P4/mmm", "property": "Bader charges", "method": {"name": "r²SCAN, with Bader's analysis of the density", "program": "our DFT code", "known_error": "In our tests on over 100 crystals, our DFT code's and VASP's mean charges of an element differed by 0.01 e in the median, and by about 0.3 e at most, in perchlorates, where our DFT code's match a calculation with all the electrons."}, "notes": ["A Bader charge is not an oxidation state: in a salt it's usually smaller, and in an alloy it also counts how the atoms share the space.", "Our own script averages the atoms' charges, and gives any maximum of the density on a bond between two like atoms of a non-metal or metalloid to those atoms.", "Electrons between the atoms, as in an electride, count as an atom's unless the density has a maximum there."], "structure": {"cell": {"a": 4.228, "c": 5.976}, "sites": [["Rh", "4i", 0, 0.5, 0.2466], ["Zn", "1a", 0, 0, 0], ["Zn", "1d", 0.5, 0.5, 0.5], ["Ga", "1b", 0, 0, 0.5], ["Ge", "1c", 0.5, 0.5, 0]], "relaxed_in": "r²SCAN", "starting_structure": "a calculated one from the Open Quantum Materials Database"}, "values": {"mean_charges_e": {"Rh": -0.55, "Zn": 0.54, "Ga": 0.65, "Ge": 0.46}, "mean_basin_volumes_Å3": {"Rh": 15.9, "Zn": 10.1, "Ga": 11.0, "Ge": 12.2}}, "ground_state": {"method": "r²SCAN", "program": "our DFT code", "energy_above_hull_meV_per_atom": 1, "magnetic_order": "none"}, "run_times": {"this_property": ["Our DFT code, r²SCAN single point with Bader charges (8 atoms, 810 k-points): 27 s on 4 vCPUs (AMD EPYC)."]}}